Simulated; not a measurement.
{"formula": "Rb2SbF5", "space_group": "Cmcm", "property": "relaxed structure and formation energy", "method": {"name": "r²SCAN", "program": "dft", "known_error": "On oxides and halides in our tests, it missed measured formation enthalpies by 0.07 eV per atom and volumes by 1% on average. Its competing phases and elements may have used one too. Put on one zero, their energies agreed within 0.13 meV per atom in nine of ten, but about one magnetic run in fifty ended in another state."}, "notes": ["A learned potential took the relaxation's first steps, and DFT finished it. No distortion of lower symmetry was looked for, except any that an order of spins or orbitals brings, so the crystal may be unstable against one.", "The values with spin–orbit coupling rest on a further run, with no atom moved. All the others leave it out.", "The hull is built from a list of measured and predicted phases of these elements, in the same method. Most of those were relaxed by a learned potential and then loosely by DFT, which in a few left the potential's cell as it was.", "A label such as Rb1 counts that element's sites, in the structure's order.", "The formation energy is relative to bcc Rb, rhombohedral Sb and F₂ molecules.", "The gap of a halide in r²SCAN is typically 25 to 35% too narrow, by our tests."], "values": {"formation_energy_eV_per_atom": -2.829, "energy_above_hull_meV_per_atom": 0, "cohesive_energy_eV_per_atom": 3.88, "band_gap_eV": 5.33, "gap_is_direct": false, "least_direct_gap_eV": 5.44, "density_g_per_cm3": 4.32, "volume_Å3_per_atom": 18.64, "magnetic_order": "none", "formation_energy_with_spin_orbit_eV_per_atom": -2.823, "band_gap_with_spin_orbit_eV": 5.3, "least_direct_gap_with_spin_orbit_eV": 5.41, "dimensions_of_bonding": 3, "is_polar": false, "nearest_neighbours_Å": {"Sb–F": 1.96, "Rb–F": 2.75}, "neighbours": {"Rb1": "9 F (4 at 2.75, 1 at 2.87 and 4 at 3.26 Å)", "Rb2": "12 F at 2.95 to 3.41 Å [distorted RbF₁₂ cuboctahedron]", "Sb": "5 F (1 at 1.96 and 4 at 2.09 Å)", "F1": "1 Sb at 1.96 Å and 5 Rb (1 at 2.87, 2 at 3.22 and 2 at 3.41 Å)", "F2": "1 Sb at 2.09 Å and 4 Rb at 2.75 to 3.26 Å"}, "shortest_distances_of_other_pairs_Å": {"Rb–Rb": 3.75, "Rb–Sb": 3.77}, "lowest_mixture_of_other_formulas": [{"formula": "RbSbF4", "space_group": "P2_1/m", "share_of_atoms": 0.75, "formation_energy_eV_per_atom": -2.739, "structure_is_by_analogy": true}, {"formula": "RbF", "space_group": "Fm-3m", "share_of_atoms": 0.25, "formation_energy_eV_per_atom": -2.87, "structure_is_from": "the Materials Project"}], "energy_above_that_mixture_meV_per_atom": -57}, "structure": {"cell": {"a": 6.403, "b": 13.658, "c": 6.821}, "sites": [["Rb", "4c", 0, 0.0572, 0.25], ["Rb", "4c", 0, 0.7415, 0.25], ["Sb", "4c", 0, 0.411, 0.25], ["F", "4c", 0, 0.2673, 0.25], ["F", "16h", 0.2317, 0.3829, 0.0417]], "relaxed_in": "r²SCAN", "before_relaxation": {"source": "a calculated one from the Materials Cloud three-dimensional crystals database, as copied in the data set Massive Atomic Diversity", "space_group": "Cmcm", "cell": {"a": 6.441, "b": 13.828, "c": 6.775}, "sites": [["Rb", "4c", 0, 0.06, 0.25], ["Rb", "4c", 0, 0.7441, 0.25], ["Sb", "4c", 0, 0.4097, 0.25], ["F", "4c", 0, 0.2665, 0.25], ["F", "16h", 0.2319, 0.383, 0.0378]]}}, "notes_on_the_results": {"notes": ["Learned potentials relaxed some other structures of this formula and put them higher, and DFT didn't calculate them. The nearest is in space group Pnma, and is estimated to lie about 100 meV per atom higher.", "The relaxed crystal is itself among the listed phases, one built by analogy with a form of K₂SbF₅.", "No moments survive from a start with parallel spins.", "The band gap is indirect, from Γ to a point near k = (0, 1, 0.21). The least direct gap lies at a point near k = (0, 1, 0.19). Here k is in the reciprocal axes of the conventional cell."]}, "run_times": {"relaxation_and_ground_state": ["r²SCAN single point, 3 runs (16 atoms): from 7 s (3×3×3 k-mesh) to 14 s (36 k-points, spin-polarised) on 4 vCPUs (AMD EPYC), summing to 34 s.", "r²SCAN relaxation (16 atoms, 36 k-points, 5 steps): 11 s on 4 vCPUs (AMD EPYC).", "r²SCAN single point with band energies (16 atoms, 36 k-points, bands at 63 k-points): 10 s on 16 vCPUs (AMD EPYC).", "r²SCAN single point with band energies (16 atoms, 36 k-points, bands at 12 k-points): 12 s on 4 vCPUs (AMD EPYC).", "r²SCAN+SOC single point with band energies (16 atoms, 3×3×3 k-mesh, bands at 11 k-points): 11 s on 16 vCPUs (AMD EPYC).", "Together these used 9.4 vCPU-minutes."]}}